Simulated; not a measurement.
{"formula": "Cd2Mn3O8", "space_group": "C2/m", "property": "phonon spectrum", "method": {"name": "harmonic phonons by finite displacements in r²SCAN+U", "program": "The DFT code for the forces and phonopy 4.13 for the interpolation, with our own scripts for the force constants and sums", "known_error": "In our tests of r²SCAN on magnetic insulators, mostly with a U, the highest optical frequency at Γ, without any longitudinal shift, was typically 1% from the measured one and at worst 35% (17 crystals), and the entropy, which lacks the spins' part, up to 22% too low (4)."}, "notes": ["The force constants are from frozen waves at 6 distinct wavevectors, on a superlattice that is at least 9 Å across.", "The LO–TO splitting is from Born charges and ε∞ found by perturbation theory with PBEsol+U, on the crystal as relaxed in PBEsol+U, with a U of 3.9 eV on Mn, so the longitudinal modes and the highest frequency are less sure than the rest.", "The optical frequencies at Γ are without the shift of the longitudinal modes.", "On a superlattice under 10 Å across the displacements may be off by 5% or more, since it has few of the long waves on which they rest.", "The sums over the modes are given whether or not the crystal survives to each temperature, and leave out anharmonicity, thermal expansion and the spins' part.", "An instability between the calculated wavevectors could be missed, as could a weak one to a uniform strain.", "The Debye temperature is that of a Debye spectrum with the same mean frequency, and can lie far from the usual one, which rests on the sound waves.", "The dispersion's lines are in the reciprocal axes of the conventional cell, and run from Γ up to the wave that doubles the primitive cell. A point with * is interpolated, which is least sure for the lowest branches, and can make a real mode imaginary. At ζ = 0 the longitudinal modes have their shift for that direction. On a superlattice under 10 Å across, a low mode with * can be off by half or more, as one was in our test of HfVGe.", "Wavevectors q are in the reciprocal axes of the conventional cell.", "The remaining notes are on the crystal's structure and ground state.", "In our tests on oxides, the gap in r²SCAN with a U missed measured ones by 0.5 eV on average, and was about as often too wide as too narrow.", "r²SCAN+U can choose the wrong magnetic order, or give one to a crystal that really has none."], "caution": "The crystal's structure or ground state is in some doubt; see the notes after the results.", "structure": {"cell": {"a": 10.789, "b": 5.817, "c": 4.944, "beta": 109.08}, "sites": [["Cd", "4i", 0.2789, 0, 0.8394], ["Mn", "2a", 0, 0, 0], ["Mn", "4h", 0, 0.2585, 0.5], ["O", "4i", 0.0973, 0, 0.4013], ["O", "4i", 0.3966, 0, 0.5483], ["O", "8j", 0.1027, 0.2225, 0.8891]], "relaxed_in": "r²SCAN+U (U = 1.7 eV on Mn)", "starting_structure": "a measured one from the Crystallography Open Database"}, "values": {"has_imaginary_modes": false, "highest_frequency_cm-1": 716, "optical_frequencies_at_gamma_cm-1": [130, 130, 139, 141, 154, 191, 221, 239, 272, 289, 291, 305, 338, 339, 383, 412, 414, 421, 435, 442, 447, 484, 492, 499, 509, 512, 549, 565, 574, 587, 595, 607, 612, 648, 649, 692], "highest_longitudinal_frequency_at_gamma_cm-1": 696, "frequencies_at_zone_boundary_cm-1": {"q = (1, 0, 0)": [63, 63, 96, 111, 128, 134, 152, 177, 180, 200, 241, 275, 287, 290, 307, 337, 355, 395, 409, 410, 419, 433, 435, 443, 485, 493, 497, 501, 510, 553, 556, 560, 593, 602, 610, 642, 652, 698, 716], "q = (1/2, 1/2, 0)": [82, 95, 102, 117, 126, 143, 143, 152, 201, 233, 252, 258, 264, 266, 312, 368, 368, 376, 387, 403, 421, 422, 453, 475, 480, 494, 501, 518, 538, 571, 577, 586, 586, 612, 616, 648, 654, 676, 685], "q = (1/2, 1/2, 1/2)": [84, 98, 118, 126, 130, 138, 140, 184, 210, 222, 228, 244, 279, 315, 329, 336, 344, 351, 381, 409, 421, 442, 445, 454, 478, 501, 509, 519, 541, 542, 559, 597, 600, 608, 626, 649, 657, 676, 676], "q = (1, 0, 1/2)": [88, 92, 103, 118, 124, 132, 162, 189, 190, 206, 244, 254, 269, 294, 308, 322, 353, 363, 382, 399, 424, 437, 444, 448, 474, 494, 514, 519, 544, 544, 565, 565, 601, 616, 625, 654, 656, 670, 709], "q = (0, 0, 1/2)": [94, 105, 115, 120, 126, 145, 154, 168, 178, 193, 236, 254, 279, 296, 310, 329, 351, 352, 385, 396, 439, 440, 443, 450, 475, 493, 510, 519, 550, 561, 564, 583, 597, 614, 620, 642, 657, 668, 683]}, "dispersion_cm-1": {"(ζ, 0, 0)": {"ζ = 0": [0, 0, 0, 130, 130, 139, 141, 155, 215, 221, 258, 272, 289, 291, 305, 338, 339, 386, 412, 414, 421, 436, 442, 448, 484, 492, 499, 509, 512, 549, 565, 582, 587, 595, 607, 612, 648, 692, 697], "ζ = 1/2*": [29, 42, 98, 118, 121, 135, 145, 147, 212, 212, 250, 274, 287, 290, 306, 338, 348, 390, 410, 412, 420, 434, 439, 445, 484, 492, 499, 507, 510, 551, 559, 571, 590, 600, 609, 626, 651, 694, 708], "ζ = 1": [63, 63, 96, 111, 128, 134, 152, 177, 180, 200, 241, 275, 287, 290, 307, 337, 355, 395, 409, 410, 419, 433, 435, 443, 485, 493, 497, 501, 510, 553, 556, 560, 593, 602, 610, 642, 652, 698, 716]}, "(0, ζ, 0)": {"ζ = 0": [0, 0, 0, 130, 130, 139, 146, 154, 191, 221, 239, 272, 289, 297, 305, 338, 341, 383, 412, 414, 435, 442, 447, 457, 484, 492, 509, 512, 549, 556, 574, 587, 595, 597, 612, 648, 649, 657, 692], "ζ = 1/2*": [82, 87, 109, 117, 131, 131, 143, 152, 210, 228, 253, 259, 263, 267, 313, 367, 368, 377, 385, 405, 420, 423, 453, 474, 481, 491, 502, 519, 538, 575, 575, 581, 589, 617, 622, 640, 657, 672, 685], "ζ = 1": [63, 63, 96, 111, 128, 134, 152, 177, 180, 200, 241, 275, 287, 290, 307, 337, 355, 395, 409, 410, 419, 433, 435, 443, 485, 493, 497, 501, 510, 553, 556, 560, 593, 602, 610, 642, 652, 698, 716]}, "(0, 0, ζ)": {"ζ = 0": [0, 0, 0, 130, 130, 139, 141, 160, 192, 221, 242, 272, 289, 291, 305, 339, 340, 392, 412, 414, 421, 442, 442, 462, 484, 492, 499, 509, 549, 553, 565, 587, 595, 607, 610, 643, 648, 665, 692], "ζ = 1/4*": [51, 64, 102, 126, 134, 135, 142, 171, 195, 211, 230, 240, 289, 291, 319, 331, 348, 383, 392, 397, 433, 441, 442, 464, 477, 498, 498, 514, 549, 553, 570, 579, 597, 612, 618, 644, 655, 661, 689], "ζ = 1/2": [94, 105, 115, 120, 126, 145, 154, 168, 178, 193, 236, 254, 279, 296, 310, 329, 351, 352, 385, 396, 439, 440, 443, 450, 475, 493, 510, 519, 550, 561, 564, 583, 597, 614, 620, 642, 657, 668, 683]}}, "density_of_states": {"bin_width_cm-1": 40, "percent_of_modes": [0, 2, 7, 9, 4, 5, 6, 5, 5, 6, 8, 6, 9, 5, 7, 6, 6, 3]}, "mean_frequency_cm-1": 387, "mean_frequency_by_element_cm-1": {"Cd": 134, "Mn": 342, "O": 468}, "debye_temperature_of_the_mean_frequency_K": 743, "widest_gap_cm-1": 0, "zero_point_energy_meV_per_atom": 72.1, "vibrational_free_energy_meV_per_atom": {"50 K": 72, "100 K": 71, "200 K": 63, "298 K": 49, "600 K": -30, "1000 K": -189}, "vibrational_entropy_J_per_K_mol_atoms": {"50 K": 1.0, "100 K": 3.9, "200 K": 10.7, "298 K": 17.2, "600 K": 31.9, "1000 K": 43.9}, "isochoric_heat_capacity_J_per_K_mol_atoms": {"50 K": 2.3, "100 K": 6.4, "200 K": 13.9, "298 K": 18.3, "600 K": 22.9, "1000 K": 24.2}, "isochoric_specific_heat_at_298_K_J_per_g_K": 0.46, "mean_on_site_force_constant_N_per_m": {"Cd": 145, "Mn": 460, "O": 228}, "rms_displacement_along_one_axis_at_298_K_Å": {"Cd": 0.075, "Mn": 0.06, "O": 0.076}, "rms_displacement_along_one_axis_at_0_K_Å": {"Cd": 0.036, "Mn": 0.035, "O": 0.052}, "rms_displacement_by_axis_at_298_K_Å": {"Cd": {"a": 0.07, "b": 0.076, "c": 0.078}, "Mn": {"a": 0.065, "b": 0.058, "c": 0.057}, "O": {"a": 0.078, "b": 0.074, "c": 0.074}}}, "ground_state": {"method": "r²SCAN+U", "program": "dft", "energy_above_hull_meV_per_atom": 0, "magnetic_order": "ferromagnetic", "kind_of_order_is_decided_in_this_method": false}, "notes_on_the_results": {"notes": ["The zone's boundary is listed only where a wave doubles the cell. The softest mode there has 51% of its kinetic energy on Mn, 35% on O and 14% on Cd, and moves the atoms mostly along b.", "The spectrum has no gap wider than 6 cm⁻¹.", "The forces are those of its calculated ferromagnetic order at 0 K.", "The remaining notes are on the crystal's structure and ground state.", "The magnetic order is undecided, since the lowest states are too close to rank with confidence.", "The gap depends on the order: in r²SCAN+U and on the same k-points, another state, with opposed spins and no net moment, has a gap that is 0.27 eV wider."]}, "run_times": {"this_property": ["r²SCAN+U single point, 106 runs (spin-polarised): from 10 s (13 atoms, 192 k-points) to 54 s (26 atoms, 96 k-points) on 16 vCPUs (AMD EPYC), summing to 67 min.", "PBEsol+U single point (13 atoms, 72 k-points, spin-polarised): 15 s on 4 vCPUs (Intel Xeon Platinum 8488C).", "PBEsol+U single point (13 atoms, 270 k-points, spin-polarised): 9 s on 16 vCPUs (AMD EPYC).", "PBEsol+U relaxation (13 atoms, 72 k-points, spin-polarised, 7 steps): 17 s on 4 vCPUs (AMD EPYC).", "PBEsol+U single point with band energies, 3 runs (13 atoms, 270 k-points, spin-polarised): from 25 s (bands at 38 k-points) to 34 s (bands at 37 k-points) on 4 vCPUs (Intel Xeon), summing to 91 s.", "PBEsol+U DFPT permittivity and Born charges with their ground state (13 atoms, 189 k-points, 320-point k-mesh for the field's response in a reduced basis, spin-polarised): 4.5 min on 16 vCPUs (AMD EPYC).", "phonopy, phonon spectrum and thermal properties from given force constants (13 atoms): 5 s on 4 vCPUs (AMD EPYC).", "phonopy, phonon density of states from given force constants (13 atoms): 4 s on 4 vCPUs (AMD EPYC).", "phonopy, phonon dispersion from given force constants (13 atoms): 1 s on 4 vCPUs (AMD EPYC).", "Together these used 19 vCPU-hours."]}}